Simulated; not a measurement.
{"formula": "C2H3K2O5P", "space_group": "P2_1/c", "property": "refractive index and optical absorption", "method": {"name": "r²SCAN+rVV10 by independent particles, moved to HSE06's gap, without excitons, local fields, phonons or spin–orbit coupling", "program": "dft", "known_error": "In our tests on 54 crystals with direct gaps over 1.2 eV, it missed the refractive index measured below the gap by 3% on average, while Abbe numbers were about a quarter too high, and absorption near the edge was often only half the measured."}, "notes": ["The onsets share the error of HSE06's gap. In our tests on 19 crystals other than halides to which it gave over 6 eV, HSE06 missed the measured gap, mostly an edge of absorption, by 0.65 eV on average, and was usually too narrow.", "The remaining notes are on the crystal's structure and ground state.", "The gap in r²SCAN+rVV10 is typically 20 to 30% too narrow, by our tests."], "structure": {"cell": {"a": 9.189, "b": 10.071, "c": 6.793, "beta": 96.65}, "sites": [["K", "4e", 0.0569, 0.2283, 0.0384], ["K", "4e", 0.4382, 0.202, 0.0331], ["H", "4e", 0.045, 0.5255, 0.7628], ["H", "4e", 0.2978, 0.6902, 0.1051], ["H", "4e", 0.4142, 0.5461, 0.1501], ["C", "4e", 0.1919, 0.5158, 0.2027], ["C", "4e", 0.3052, 0.5821, 0.0925], ["P", "4e", 0.2824, 0.5372, 0.8299], ["O", "4e", 0.069, 0.575, 0.2017], ["O", "4e", 0.1258, 0.5946, 0.7454], ["O", "4e", 0.2194, 0.0952, 0.7814], ["O", "4e", 0.2785, 0.1124, 0.3147], ["O", "4e", 0.3988, 0.609, 0.733]], "relaxed_in": "r²SCAN+rVV10", "starting_structure": "a measured one from the Crystallography Open Database"}, "values": {"refractive_index_at_long_wavelengths": 1.58, "electronic_permittivity": 2.48, "refractive_index_at_589_nm": 1.59, "refractive_index_at_589_nm_by_polarisation": {"at 26° from c": 1.55, "along b": 1.6, "at 19° from a": 1.61}, "birefringence_at_long_wavelengths": 0.055, "birefringence_at_589_nm": 0.057, "abbe_number": 67, "onset_of_direct_absorption_at_1_per_μm_eV": 7.02, "onset_above_band_gap_eV": 0.02, "onset_of_direct_absorption_at_10_per_μm_eV": 7.48, "direct_absorption_at_589_nm_per_μm": 0, "efficiency_of_an_ideal_solar_cell_0.5_μm_thick_by_direct_absorption_percent": 0.0}, "ground_state": {"method": "r²SCAN+rVV10", "program": "dft", "energy_above_hull_meV_per_atom": 105, "magnetic_order": "none"}, "notes_on_the_results": {"notes": ["Every transition is moved up by 1.30 eV, which makes the least direct gap 7.02 eV, as in HSE06. That is also its band gap, to within 0.02 eV.", "The transition across r²SCAN+rVV10's least direct gap, at Γ, is weak: its Kane energy 2|p|²/m is 0.16 eV, as a mean over polarisations. The first transition at that point whose mean Kane energy is 1 eV or more lies 0.80 eV higher.", "Some polarisation reaches 1 per μm at 7.02 eV, and at 7.29 eV all of them do, a spread of 0.26 eV. The first polarisation lies at 18° from c and the last at 34° from a, 80° apart.", "Up to 14 eV, the mean ε₂, smoothed by 0.1 eV, has peaks of 2.5 at 8.0 eV, 2.7 at 10.7 eV and 2.4 at 11.3 eV."]}, "run_times": {"this_property": ["HSE06 single point with band energies (52 atoms, 12 k-points, bands at 8 k-points): 42 s on 16 vCPUs (AMD EPYC).", "r²SCAN+rVV10 single point with independent-particle optics (52 atoms, 36 k-points, 278 bands, k·p interpolation between the k-points): 45 s on 16 vCPUs (AMD EPYC).", "r²SCAN+rVV10 single point with independent-particle optics (52 atoms, 36 k-points, 1 k-point for the optics, 99 empty bands): 33 s on 16 vCPUs (AMD EPYC).", "Together these used 32 vCPU-minutes."]}}